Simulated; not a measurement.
{"formula": "Ca2ZnAsP", "space_group": "Cmc2_1", "property": "relaxed structure and formation energy", "method": {"name": "r²SCAN", "program": "dft", "known_error": "On compounds other than oxides and halides in our tests, it missed measured formation enthalpies by 0.06 eV per atom and volumes by 1.6% on average. Its competing phases and elements may have used any of our builds. Put on one zero, their energies agreed within 0.13 meV per atom in nine of ten, but about one magnetic run in fifty ended in another state."}, "notes": ["A learned potential took the relaxation's first steps, and DFT finished it. No distortion of lower symmetry was looked for, except any that an order of spins or orbitals brings, so the crystal may be unstable against one.", "The hull is built from a list of measured and predicted phases of these elements, in the same method. Most of those were relaxed by a learned potential and then loosely by DFT, which in a few left the potential's cell as it was.", "A label such as Ca1 counts that element's sites, in the structure's order.", "Our list of phases has no other structure of this formula, so none was compared.", "The gap in r²SCAN is typically 20 to 30% too narrow, by our tests."], "structure": {"cell": {"a": 4.141, "b": 15.839, "c": 6.933}, "sites": [["Ca", "4a", 0, 0.0289, 0], ["Ca", "4a", 0, 0.1999, 0.3196], ["Zn", "4a", 0, 0.4071, 0.1498], ["As", "4a", 0, 0.1711, 0.7435], ["P", "4a", 0, 0.4391, 0.7925]], "relaxed_in": "r²SCAN", "before_relaxation": {"source": "a calculated one from the Open Quantum Materials Database", "space_group": "Cmc2_1", "cell": {"a": 4.155, "b": 15.867, "c": 6.953}, "sites": [["Ca", "4a", 0, 0.029, 0], ["Ca", "4a", 0, 0.199, 0.3223], ["Zn", "4a", 0, 0.4068, 0.1524], ["As", "4a", 0, 0.1726, 0.7468], ["P", "4a", 0, 0.4387, 0.7925]]}}, "values": {"formation_energy_eV_per_atom": -1.156, "energy_above_hull_meV_per_atom": 5, "cohesive_energy_eV_per_atom": 3.53, "band_gap_eV": 1.26, "gap_is_direct": false, "least_direct_gap_eV": 1.47, "density_g_per_cm3": 3.67, "volume_Å3_per_atom": 22.74, "magnetic_order": "none", "dimensions_of_bonding": 3, "is_polar": true, "nearest_neighbours_Å": {"Zn–As": 2.5, "Zn–P": 2.53, "Ca–As": 2.87}, "neighbours": {"Ca1": "1 As at 2.87 Å, 4 P (2 at 2.89 and 2 at 2.94 Å) and 2 Zn at 3.01 Å [1 more As at 3.59 Å]", "Ca2": "3 As (2 at 2.96 and 1 at 2.97 Å) and 2 P at 3.03 Å [CaAs₃P₂ square pyramid]", "Zn": "2 As at 2.50 Å, 2 P at 2.53 and 2.63 Å and 2 Ca at 3.01 Å [ZnAs₂P₂ tetrahedron, angles 101 to 112°]", "As": "2 Zn at 2.50 Å (112° apart) and 4 Ca (1 at 2.87, 2 at 2.96 and 1 at 2.97 Å)", "P": "2 Zn at 2.53 and 2.63 Å (124° apart) and 6 Ca (2 at 2.89, 2 at 2.94 and 2 at 3.03 Å)"}, "shortest_distances_of_other_pairs_Å": {"Ca–Ca": 3.5}, "lowest_mixture_of_other_formulas": [{"formula": "Ca2ZnAs2", "space_group": "Cmc2_1", "share_of_atoms": 0.5, "formation_energy_eV_per_atom": -1.163, "structure_is_by_analogy": true}, {"formula": "Ca2ZnP2", "space_group": "Cmc2_1", "share_of_atoms": 0.5, "formation_energy_eV_per_atom": -1.159, "structure_is_by_analogy": true}], "energy_above_that_mixture_meV_per_atom": 5}, "notes_on_the_results": {"notes": ["Through its 1 As and 4 P, Ca1 shares edges with 6 Ca and 4 Zn, and corners with 11 Ca (Ca–As/P–Ca 116 to 145°) and 2 Zn. Through its 3 As and 2 P, Ca2 shares edges with 4 Ca and 3 Zn, and corners with 11 Ca (Ca–As/P–Ca 94 to 145°) and 4 Zn. Through its 2 As and 2 P, Zn shares edges with 7 Ca, and corners with 6 Ca and 4 Zn (Zn–As/P–Zn 112 to 124°).", "The formation energy is relative to fcc Ca, hcp Zn, black As (not its usual form) and black P (measured enthalpies usually start from red P or else from white P, which lies higher).", "No moments survive from a start with parallel spins.", "The band gap is indirect, from Γ to the zone-boundary point k = (0, 1, 0). The least direct gap lies at Γ. Here k is in the reciprocal axes of the conventional cell."]}, "run_times": {"relaxation_and_ground_state": ["The learned potential PET-MAD, first guess at the structure, which DFT may not use (10 atoms): 15 s on 4 vCPUs (AMD EPYC).", "r²SCAN single point, 2 runs (10 atoms): 17 s (48 k-points, spin-polarised) and 20 s (162 k-points) on 4 vCPUs (AMD EPYC).", "r²SCAN relaxation (10 atoms, 48 k-points, 4 steps): 16 s on 4 vCPUs (AMD EPYC).", "r²SCAN single point with band energies, 2 runs (10 atoms, 48 k-points): 12 s (bands at 8 k-points) and 25 s (bands at 67 k-points) on 4 vCPUs (AMD EPYC).", "Together these used 7.0 vCPU-minutes."]}}